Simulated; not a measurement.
{"material": "amorphous Si₀.₉Lu₀.₁O₁.₉₅ on Si", "family": "amorphous insulators on silicon, germanium and other cubic channels", "design": {"channel": "Si", "host": "Si", "guest": "Lu", "share": 0.1, "nitrogen": 0}, "what": "one cell of amorphous Si₀.₉Lu₀.₁O₁.₉₅", "formula": "Lu4O76Si35", "method": "Quenched from the melt with the learned potential PET-MAD, which also gave the vibrations, and relaxed with its cell in r²SCAN (our DFT code). The gap with vibrations is from one snapshot, so its difference from the gap at rest is noisy. A gap is at Γ. It passes over one filled level for every 20 anions, and up to as many empty ones that are spread over fewer than ten atoms. The optical permittivity is from r²SCAN in VASP.", "check_against_measurements": {"summary": "This method failed its check, against internal photoemission from one group on 12 channels and photoemission from seven groups on silicon. Between channels, a change in the insulator's conduction edge over the channel's valence edge was 0.68 eV off (root mean square), where 0.5 was allowed and predicting no change gives 0.70. A change of insulator was 0.69 eV off for electrons, against 0.64, and 0.87 for holes, against 0.92. Without silica, both were about twice as far off as predicting no change. Against internal photoemission, the conduction edges of insulators other than silica lay 0.5 eV too low on silicon, on average, and 0.5 eV too high on germanium. Barriers for holes were 0.7 eV too high on average, and Al₂O₃'s and HfO₂'s on silicon 0.9 to 2.3 eV too high. Nine of the alloy channels weren't compared, SiGe among them. The channel's gap, which the barrier for electrons subtracts, is unchecked, as are the density, the permittivity and the bonds.", "properties": {}}, "caveats": ["By our own rule, a cell is partly crystallised if its cations' strongest Bragg peak is over half a perfect crystal's. Glassy ones have 0.15 to 0.4 of it, and some lie between.", "The hybrid's gaps of these glasses can miss those of real films by about 2 eV either way. Silica's is 9.9 eV against a measured 8.9 (Afanas'ev and Stesmans, 2000)."], "quench_ps": 13.8, "partly_crystallised": false, "density_g_cm3": 2.741, "optical_permittivity_zz": 2.19, "gap_ev": {"r2scan": 5.168, "hse06": 6.277, "dielectric_dependent_pbe0": 9.133, "dielectric_dependent_pbe0_with_vibrations": 9.17}, "cations": {"Lu": {"anions_around": 5.5, "median_bond_angstrom": 2.186}, "Si": {"anions_around": 4.0, "median_bond_angstrom": 1.618}}, "largest_force_left_ev_angstrom": 0.035, "structure_from_learned_potential": {"lattice_angstrom": [[12.037, 0.0, 0.0], [0.0, 12.037, 0.0], [0.0, 0.0, 12.037]], "sites_fractional": [["Si", 0.6705, 0.2968, 0.7722], ["O", 0.3561, 0.3579, 0.6964], ["O", 0.4103, 0.6457, 0.2882], ["O", 0.1431, 0.3248, 0.8527], ["O", 0.2263, 0.5524, 0.6903], ["O", 0.0324, 0.9102, 0.7773], ["Si", 0.8797, 0.7621, 0.0025], ["Lu", 0.6227, 0.8881, 0.4932], ["O", 0.0301, 0.441, 0.4576], ["Si", 0.0264, 0.9113, 0.4289], ["O", 0.2401, 0.6875, 0.9742], ["O", 0.9167, 0.4587, 0.0902], ["Si", 0.3357, 0.2124, 0.1051], ["Si", 0.6815, 0.763, 0.8312], ["O", 0.0497, 0.2259, 0.4833], ["O", 0.3441, 0.2554, 0.8766], ["O", 0.3857, 0.5199, 0.556], ["Si", 0.5544, 0.8373, 0.0132], ["O", 0.8199, 0.0905, 0.6931], ["O", 0.4823, 0.7105, 0.6378], ["Si", 0.404, 0.5457, 0.1979], ["Si", 0.8306, 0.4907, 0.191], ["O", 0.9709, 0.036, 0.409], ["O", 0.4254, 0.798, 0.026], ["Si", 0.2972, 0.454, 0.6307], ["Si", 0.3202, 0.79, 0.9439], ["O", 0.3176, 0.2387, 0.2391], ["O", 0.6955, 0.0677, 0.5084], ["O", 0.978, 0.8528, 0.9804], ["O", 0.2887, 0.5485, 0.1317], ["O", 0.964, 0.2186, 0.2711], ["O", 0.7688, 0.1779, 0.144], ["O", 0.4672, 0.2059, 0.0894], ["O", 0.199, 0.3957, 0.5479], ["Si", 0.4713, 0.036, 0.6484], ["Si", 0.4995, 0.5907, 0.5755], ["O", 0.5074, 0.5602, 0.1144], ["O", 0.2229, 0.4326, 0.3389], ["O", 0.7392, 0.7546, 0.4927], ["Si", 0.1561, 0.4865, 0.4396], ["Si", 0.9756, 0.5179, 0.9865], ["O", 0.7229, 0.4201, 0.7772], ["Si", 0.1998, 0.9935, 0.2792], ["O", 0.9516, 0.2258, 0.8181], ["O", 0.1454, 0.9066, 0.3655], ["O", 0.0581, 0.9056, 0.5615], ["Si", 0.4171, 0.2604, 0.7666], ["Lu", 0.4203, 0.1212, 0.373], ["O", 0.3306, 0.0047, 0.2902], ["O", 0.2799, 0.0998, 0.0573], ["Lu", 0.8195, 0.7487, 0.2993], ["Si", 0.5209, 0.69, 0.3513], ["Si", 0.2548, 0.3437, 0.9251], ["Si", 0.3851, 0.7898, 0.6904], ["O", 0.0907, 0.0357, 0.956], ["Si", 0.2331, 0.56, 0.0105], ["O", 0.8924, 0.7964, 0.649], ["O", 0.586, 0.1096, 0.3048], ["Si", 0.7016, 0.1128, 0.6339], ["Si", 0.7817, 0.7322, 0.6167], ["Si", 0.189, 0.6615, 0.6151], ["O", 0.9273, 0.6399, 0.9652], ["Si", 0.0179, 0.8352, 0.6669], ["O", 0.1586, 0.9565, 0.1548], ["O", 0.7831, 0.1798, 0.3589], ["O", 0.9473, 0.8155, 0.3888], ["O", 0.8659, 0.5826, 0.2786], ["O", 0.6906, 0.7964, 0.6981], ["O", 0.6019, 0.0387, 0.6904], ["O", 0.8844, 0.0335, 0.8901], ["O", 0.0219, 0.3576, 0.6704], ["O", 0.1474, 0.1159, 0.3158], ["O", 0.5405, 0.2963, 0.8034], ["O", 0.2907, 0.4744, 0.9211], ["O", 0.721, 0.536, 0.1216], ["O", 0.509, 0.8128, 0.3955], ["Si", 0.3325, 0.347, 0.3222], ["O", 0.5793, 0.8343, 0.8787], ["O", 0.6599, 0.6277, 0.8307], ["Si", 0.8501, 0.1393, 0.8172], ["O", 0.373, 0.2841, 0.4308], ["O", 0.5502, 0.6066, 0.4544], ["O", 0.4202, 0.4289, 0.2621], ["O", 0.5791, 0.5182, 0.6549], ["O", 0.7388, 0.2109, 0.853], ["O", 0.7913, 0.7901, 0.9015], ["O", 0.2562, 0.3111, 0.0544], ["O", 0.281, 0.7584, 0.6108], ["O", 0.5829, 0.9541, 0.0665], ["O", 0.4112, 0.1446, 0.6998], ["O", 0.2538, 0.9047, 0.9559], ["O", 0.4184, 0.9192, 0.6867], ["O", 0.8055, 0.3707, 0.2485], ["Si", 0.8305, 0.2389, 0.245], ["Si", 0.1959, 0.999, 0.0329], ["O", 0.6268, 0.7322, 0.0584], ["O", 0.106, 0.5223, 0.017], ["O", 0.9625, 0.443, 0.8721], ["O", 0.3564, 0.7627, 0.8169], ["Si", 0.6235, 0.6244, 0.136], ["O", 0.7181, 0.9437, 0.3494], ["Si", 0.6883, 0.5421, 0.7311], ["Si", 0.9966, 0.9566, 0.8998], ["Si", 0.7023, 0.0752, 0.3697], ["Lu", 0.608, 0.1133, 0.1222], ["O", 0.173, 0.6097, 0.4875], ["O", 0.0824, 0.7152, 0.6722], ["O", 0.4746, 0.0316, 0.5156], ["O", 0.6278, 0.6752, 0.2651], ["Si", 0.0287, 0.15, 0.3672], ["O", 0.8407, 0.7713, 0.1277], ["O", 0.6778, 0.2449, 0.6465], ["Si", 0.0185, 0.3404, 0.8069], ["Si", 0.061, 0.3418, 0.5454], ["O", 0.7831, 0.6013, 0.6543]]}, "structure_after_r2scan": {"lattice_angstrom": [[12.564, 0.221, -0.294], [0.221, 11.763, -0.397], [-0.294, -0.397, 11.905]], "sites_fractional": [["Si", 0.6645, 0.3063, 0.7888], ["O", 0.3715, 0.3693, 0.7005], ["O", 0.4161, 0.6547, 0.2805], ["O", 0.1376, 0.2906, 0.8582], ["O", 0.2502, 0.5681, 0.6875], ["O", 0.0169, 0.9159, 0.7848], ["Si", 0.8686, 0.7742, 0.0043], ["Lu", 0.6369, 0.8921, 0.5], ["O", 0.0393, 0.4435, 0.4605], ["Si", 0.0283, 0.9068, 0.4287], ["O", 0.2442, 0.6859, 0.9606], ["O", 0.9165, 0.464, 0.0854], ["Si", 0.3322, 0.2053, 0.1086], ["Si", 0.6801, 0.772, 0.8238], ["O", 0.06, 0.2253, 0.4812], ["O", 0.3461, 0.261, 0.8735], ["O", 0.391, 0.5144, 0.5443], ["Si", 0.5482, 0.8262, 0.0068], ["O", 0.8104, 0.0913, 0.6998], ["O", 0.4822, 0.7069, 0.635], ["Si", 0.4041, 0.5443, 0.1927], ["Si", 0.8264, 0.487, 0.1812], ["O", 0.9752, 0.0342, 0.4076], ["O", 0.4233, 0.7982, 0.0156], ["Si", 0.3116, 0.4593, 0.6265], ["Si", 0.3184, 0.7874, 0.9332], ["O", 0.3164, 0.2338, 0.2438], ["O", 0.6929, 0.0792, 0.508], ["O", 0.9641, 0.8608, 0.9872], ["O", 0.2916, 0.5539, 0.1249], ["O", 0.954, 0.2078, 0.2719], ["O", 0.7618, 0.1613, 0.1431], ["O", 0.4575, 0.1956, 0.0926], ["O", 0.2064, 0.3984, 0.5505], ["Si", 0.4804, 0.0357, 0.6489], ["Si", 0.5011, 0.584, 0.565], ["O", 0.5051, 0.5416, 0.1127], ["O", 0.2231, 0.4312, 0.3398], ["O", 0.7508, 0.7523, 0.4884], ["Si", 0.1578, 0.4868, 0.4414], ["Si", 0.9754, 0.53, 0.9933], ["O", 0.7228, 0.4244, 0.7802], ["Si", 0.1998, 0.9816, 0.2879], ["O", 0.94, 0.2372, 0.8058], ["O", 0.1449, 0.9014, 0.3733], ["O", 0.0445, 0.9032, 0.5663], ["Si", 0.4275, 0.2738, 0.7775], ["Lu", 0.4257, 0.1197, 0.3723], ["O", 0.3236, 0.9971, 0.3131], ["O", 0.2754, 0.0901, 0.0651], ["Lu", 0.8141, 0.7595, 0.2991], ["Si", 0.5265, 0.6899, 0.3475], ["Si", 0.2458, 0.3323, 0.9253], ["Si", 0.3894, 0.7942, 0.6838], ["O", 0.0843, 0.0339, 0.9754], ["Si", 0.2202, 0.5676, 0.0106], ["O", 0.9033, 0.7709, 0.6523], ["O", 0.5869, 0.1072, 0.3046], ["Si", 0.6951, 0.1139, 0.6399], ["Si", 0.7892, 0.7233, 0.6139], ["Si", 0.2009, 0.6742, 0.6156], ["O", 0.9125, 0.6461, 0.9647], ["Si", 0.0154, 0.8332, 0.6711], ["O", 0.1734, 0.9349, 0.1567], ["O", 0.7788, 0.1821, 0.3585], ["O", 0.9545, 0.8092, 0.3786], ["O", 0.8537, 0.5854, 0.2735], ["O", 0.7003, 0.7999, 0.6914], ["O", 0.6103, 0.0245, 0.6834], ["O", 0.8865, 0.0534, 0.9034], ["O", 0.0384, 0.3601, 0.6736], ["O", 0.1393, 0.1079, 0.3071], ["O", 0.5429, 0.3149, 0.8293], ["O", 0.2533, 0.4676, 0.9159], ["O", 0.7146, 0.5217, 0.1098], ["O", 0.523, 0.8159, 0.4014], ["Si", 0.3348, 0.3506, 0.3256], ["O", 0.5742, 0.8347, 0.8726], ["O", 0.6628, 0.6356, 0.8181], ["Si", 0.8473, 0.1512, 0.8234], ["O", 0.383, 0.2924, 0.4346], ["O", 0.5491, 0.6005, 0.4459], ["O", 0.4111, 0.4301, 0.2618], ["O", 0.5837, 0.5101, 0.6409], ["O", 0.7401, 0.2233, 0.8657], ["O", 0.7812, 0.8066, 0.9032], ["O", 0.2576, 0.3071, 0.056], ["O", 0.2858, 0.7705, 0.5999], ["O", 0.5798, 0.9415, 0.0741], ["O", 0.4342, 0.1521, 0.7081], ["O", 0.246, 0.9017, 0.9455], ["O", 0.4256, 0.9243, 0.6871], ["O", 0.8088, 0.3658, 0.235], ["Si", 0.8258, 0.2302, 0.2438], ["Si", 0.1936, 0.9896, 0.039], ["O", 0.6134, 0.7125, 0.0462], ["O", 0.0971, 0.5563, 0.0373], ["O", 0.9826, 0.4499, 0.8754], ["O", 0.3564, 0.7648, 0.8061], ["Si", 0.616, 0.6097, 0.1285], ["O", 0.7247, 0.9411, 0.3518], ["Si", 0.6893, 0.5403, 0.7198], ["Si", 0.9883, 0.9633, 0.9119], ["Si", 0.7027, 0.0772, 0.3693], ["Lu", 0.603, 0.1082, 0.1218], ["O", 0.1725, 0.6155, 0.4879], ["O", 0.1018, 0.7272, 0.6819], ["O", 0.4803, 0.0342, 0.5155], ["O", 0.624, 0.67, 0.2589], ["Si", 0.0288, 0.1443, 0.3638], ["O", 0.8278, 0.7866, 0.1276], ["O", 0.6553, 0.244, 0.662], ["Si", 0.0239, 0.3365, 0.807], ["Si", 0.0736, 0.3451, 0.5476], ["O", 0.7793, 0.5907, 0.6444]]}, "run_times": ["r²SCAN and HSE06 on the channel's crystal in our DFT code (8 atoms): 26 s on 16 vCPUs (Intel Xeon).", "melt, quench and vibrations of the glass with PET-MAD, 6 runs (115 atoms): 2,272 to 2,447 s each on 4 vCPUs (AMD EPYC).", "r²SCAN relaxation of the glass in our DFT code, 6 runs (115 atoms): 280 to 426 s each on 16 vCPUs (AMD EPYC, Intel Xeon).", "levels of the glass in our DFT code, once with HSE06 and twice with dielectric-dependent PBE0, 6 runs (115 atoms): 407 to 612 s each on 16 vCPUs (AMD EPYC, Intel Xeon).", "melt and quench of the insulator on the channel with PET-MAD, 10 runs (228 atoms): 899 to 1,506 s each on 16 vCPUs (AMD EPYC, Intel Xeon).", "r²SCAN relaxation of the stack in our DFT code, 10 runs (228 atoms): 119 to 189 s each on 16 vCPUs (AMD EPYC, Intel Xeon)."]}